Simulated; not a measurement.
{"formula": "Ca8Au2N3", "space_group": "C2/m", "property": "Mössbauer parameters", "of": {"nucleus": "197Au"}, "method": {"name": "r²SCAN", "program": "dft", "known_error": "Those of linear gold(I) were 11 to 38% too small, and those of square-planar gold(III) up to 1.9 mm/s off, most of all where the measured one is near zero."}, "notes": ["Spin–orbit coupling is left out, which can move the gradients at and beside Au. In our tests it moved some heavy elements' by next to nothing, and Bi's in Bi₂Se₃ by over half.", "The line was fitted to shifts from −1.47 to +2.45 mm/s, so one outside that range may be further off."], "values": {"sites": {"Au": {"isomer_shift_mm_per_s": null, "quadrupole_splitting_mm_per_s": 0.53, "Vzz_1e21_V_per_m2": 5.0, "asymmetry": 0.17, "Vzz_axis": "at 52° to its shortest bond (to Ca)"}}}, "structure": {"cell": {"a": 14.11, "b": 7.36, "c": 6.375, "beta": 108.86}, "sites": [["Ca", "4i", 0.0964, 0, 0.3976], ["Ca", "4i", 0.3952, 0, 0.542], ["Ca", "8j", 0.0979, 0.226, 0.8895], ["Au", "4i", 0.2672, 0, 0.8309], ["N", "2a", 0, 0, 0], ["N", "4h", 0, 0.2527, 0.5]], "relaxed_in": "r²SCAN", "starting_structure": "a calculated one from the Alexandria database"}, "ground_state": {"method": "r²SCAN", "program": "dft", "energy_above_hull_meV_per_atom": 61, "magnetic_order": "none"}, "notes_on_the_results": {"notes": ["The parameters are for atoms at rest. Velocities are for the γ ray of 77.3 keV. The splitting has the sign of eQVzz, for the ground level's tabulated quadrupole moment Q of +547 mb (Stone, IAEA, INDC(NDS)-0833, 2021).", "At Au the isomer shift comes out as +7.91 mm/s.", "By Löwdin's projections in the DFT code, Au's d orbitals hold 9.72 electrons, and dxy + dx²−y² − (dxz + dyz)/2 − dz² is +0.03, with z along the axis of Vzz. These counts move charge from anions to cations, so they compare only between sites with like neighbours, and to about 0.03 electron. A positive imbalance makes Vzz more positive, but uneven p orbitals, which aren't counted, often outweigh it.", "The isomer shift is against a source in Pt, from the density at the nucleus by a straight line that is fitted to the measured shifts of 12 sites. It misses those by nearly a fifth of their range, so the shift isn't given as a value."]}, "run_times": {"this_property": ["r²SCAN single point with electric field gradients (13 atoms, 640 k-points): 2.2 min on 4 vCPUs (Intel Xeon).", "r²SCAN single point with electric field gradients on a coarser k-mesh as a check (13 atoms, 320 k-points): 78 s on 4 vCPUs (Intel Xeon).", "r²SCAN single point (13 atoms, 320 k-points): 25 s on 16 vCPUs (AMD EPYC).", "Together these used 21 vCPU-minutes."]}}